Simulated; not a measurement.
{"step": "IrF* → Ir* + F*", "face": "Ir(100)", "about": "Part of a network of reactions for the thermal atomic layer deposition of Ir on itself. The slab was cut from the crystal at rev-vdW-DF2's lattice (a = 3.859 Å), and is 7.7 Å thick, with its lowest 60% of atoms held. In rev-vdW-DF2 its surface energy is 22% above that of the lowest face that was tried, (111). In rev-vdW-DF2's tests of this slab with Cl, CO and an adatom, a finer k-mesh than the energies' moved an energy of adsorption by up to 0.009 eV (0.5%), a wider cell (where the site was the same) by 0.02 eV (0.9%), and more held layers by 0.06 eV (3.3%), where the percentages are of those energies' mean size. This face is as it was cut. A real clean Ir(100) takes on a denser, nearly hexagonal top layer, which many adsorbates undo, and which wasn't calculated.", "method": "Plane-wave PAW DFT in our DFT code. rev-vdW-DF2 made the structures and vibrations, from starts that learned potentials proposed, and r²SCAN+rVV10, optB88-vdW and RPBE are single points on those structures. optB88-vdW is close kin to rev-vdW-DF2, so their agreement shows little, and RPBE has no dispersion, so it binds large fragments too weakly. A star marks what is adsorbed. Each fragment is alone in its cell on a clean face, where a film that grows is crowded and rough. Energies are electronic, with no zero-point energy unless they say so. The slab is Ir80, with its lowest 48 atoms held, in a cell of 1.19 nm² by 25 Å, with a dipole correction. Its k-mesh is 2×2 shifted for structures and 3×3 shifted for energies, which are extrapolated from a Gaussian smearing of 0.2 eV. Each energy had a search for lower electronic states. rev-vdW-DF2's also tested for a magnet, and the other methods have spin only where it found one. Wavenumbers are with the slab held still, so by the reduced mass the stretch of a bond to one of its atoms is too low, by up to about half where that atom is much the lighter. Reactants and products are each at their lowest found, and apart, from runs that aren't among those timed here. Atoms count as bonded within 1.22 times the sum of their covalent radii plus 0.1 Å, and hollows of different stacking aren't told apart.", "search": "The learned potential PET-MAD began 18 scans and 40 guesses with the bonds half made, and refined the lowest, which it also tried at 24 other places. Another learned potential climbed from 32 copies of the lowest tops. DFT tried 1 of the lowest paths, and a lower one may exist. Moves between sites and conformers are taken to be faster than the step. One calculator jumped between all these structures, which is the likely cause of any warning on its trajectory's energy.", "known_errors": ["Against 15 barriers of small molecules on Ru, Rh, Ir and NiAl, derived from measurements (three are those of functionals that match molecular beams, one of them RPBE), the mean absolute error was 0.41 eV (46% of the mean size) in rev-vdW-DF2, 0.50 (55%) in r²SCAN+rVV10, 0.35 (39%) in optB88-vdW and 0.16 (18%) in RPBE. On average rev-vdW-DF2 put the 7 from the gas 0.56 eV (77%) too low, the 5 splittings on the surface 0.29 eV (31%) too low and the 3 recombinations 0.28 eV (22%) too high. In rev-vdW-DF2, 29 differences between them of over 0.2 eV (0.87 on average) were 58% off, and 86% had the right sign. So rev-vdW-DF2 missed our pass mark (0.2 eV and 25%, with differences under 50% off and 85% right in sign). RPBE met it. Trends between faces are barely tested. No measured case had a halogen, a precursor or a large ligand, or was on Mo or a silicide.", "In all 26 whole reactions that were checked against tabulated enthalpies (of metal halides, carbonyls and RuO₄), all four methods put the way from the gaseous precursor to the film too far uphill, by a mean 1.6 to 1.9 eV a molecule (47% to 57% of the mean size). Their spread doesn't show this error, and how it's shared among the steps is unknown.", "A random 162 steps were searched again on PET-MAD alone, about three times as hard and from another seed. In rev-vdW-DF2 its top was over 0.1 eV lower (about 14% of a typical barrier) in 24, and that much higher in 11. Only 10 of the lower ones were converged saddles that lead to the products, and those were at most 0.5 eV lower.", "As a test of the program alone, VASP made r²SCAN+rVV10 single points on the same structures for 1099 steps of smaller fragments without spin. Its barriers differed from our DFT code's by a mean 0.004 eV (0.6% of their mean size), and by at most 0.03."], "outcome": "The top is a saddle that was converged on DFT's forces, with a negative curvature along its mode. DFT relaxations from its two sides gave the structures before and after it. Those could stop at 0.05 eV/Å, so either may be a shelf and no true minimum.", "top_above_the_reactants_eV": {"rev-vdW-DF2": 1.42, "r²SCAN+rVV10": 1.44, "optB88-vdW": 1.36, "RPBE": 1.56, "range": "0.20 eV, 14% of their mean size (0.08 eV without RPBE)"}, "reaction_energy_eV": {"rev-vdW-DF2": 1.03, "r²SCAN+rVV10": 0.99, "optB88-vdW": 0.97, "RPBE": 1.21, "range": "0.24 eV, 23% of their mean size (0.06 eV without RPBE)", "signs": "agree"}, "rates": {"about": "By transition-state theory, at kT/h over the highest in free energy of the top and the two sides, with no tunnelling, diffusion or count of equivalent paths. Where two fragments meet, a constant is per site, and is to be multiplied by both coverages. The adsorbate's atoms vibrate harmonically on a rigid slab, with imaginary modes and those under 50 cm⁻¹ raised to that, which understates the entropy of what is loosely bound.", "°C": [200, 300, 400], "forward": {"rev-vdW-DF2_zero_point_change_to_the_top_eV": -0.02, "rev-vdW-DF2_prefactor_over_the_top_at_300_°C_per_s": "3.4e+12", "log10_rate_constant_per_s": {"rev-vdW-DF2": [-2.4, 0.2, 2.1], "r²SCAN+rVV10": [-2.6, 0.1, 2.0], "optB88-vdW": [-1.8, 0.7, 2.5], "RPBE": [-3.8, -1.0, 1.1], "range": [2.0, 1.7, 1.4], "range_without_RPBE": [0.8, 0.6, 0.5]}}, "backward": {"rev-vdW-DF2_zero_point_change_to_the_top_eV": -0.01, "rev-vdW-DF2_prefactor_over_the_top_at_300_°C_per_s": "6.2e+12", "log10_rate_constant_per_s": {"rev-vdW-DF2": [8.7, 9.5, 10.0], "r²SCAN+rVV10": [8.1, 9.0, 9.6], "optB88-vdW": [8.7, 9.5, 10.0], "RPBE": [9.3, 9.9, 10.3], "range": [1.2, 0.9, 0.7], "range_without_RPBE": [0.6, 0.5, 0.4]}}}, "in_rev-vdW-DF2": {"apart": {"IrF*": "Ir to 4 Ir", "Ir*": "Ir to 4 Ir", "F*": "F to 2 Ir"}, "along_the_path": {"before": {"eV_against_the_top_on_the_structures_mesh": -1.46, "parting_Ir1–F2_Å": 1.86, "bonded": "Ir to 4 Ir"}, "top": {"eV_against_the_top_on_the_structures_mesh": 0.0, "parting_Ir1–F2_Å": 2.73, "bonded": "Ir to 4 Ir; F to 1 Ir"}, "after": {"eV_against_the_top_on_the_structures_mesh": -0.26, "parting_Ir1–F2_Å": 3.29, "bonded": "Ir to 4 Ir; F to 2 Ir"}}, "at_the_top": {"bonds_to_the_slab_Å": {"Ir1–Ir(s)": [2.49, 2.54, 2.56, 2.57], "F2–Ir(s)": [2.04]}, "bader_charge_e": -0.57, "bader_charges_e": {"Ir1": 0.03, "F2": -0.6}, "work_function_eV": {"clean": 5.81, "with_it": 5.7}, "d_band_centre_of_the_bonded_atoms_when_clean_eV": -2.02, "largest_move_of_a_slab_atom_Å": 0.14, "wavenumbers_cm-1": "108i 86 91 102 154 415", "structure_Å": "Ir1 0.00 0.00 1.68; F2 -2.21 1.58 2.00; Ir(s) -1.43 -1.33 0.07; Ir(s) -1.40 1.48 0.13; Ir(s) 1.37 -1.33 0.08; Ir(s) 1.36 1.45 0.06"}}, "run_times": ["a search for a fragment's poses with the learned potential PET-MAD (82 atoms): 209 s on 16 vCPUs (Intel Xeon).", "a search for a step's saddles with the learned potential PET-MAD (82 atoms): 1,016 s on 16 vCPUs (Intel Xeon).", "rev-vdW-DF2 search for a saddle and its ends in our DFT code, with the learned potential PET-MAD choosing the steps (82 atoms): 910 s on 16 vCPUs (Intel Xeon).", "rev-vdW-DF2 relaxation of a slab in our DFT code (80 atoms): 58 s on 16 vCPUs (Intel Xeon).", "rev-vdW-DF2 single point on a slab in our DFT code, with a search for lower electronic states, 3 runs (80 to 82 atoms): 29 to 641 s each on 16 vCPUs (AMD EPYC).", "r²SCAN+rVV10 single point on a slab in our DFT code, with a search for lower electronic states, 2 runs (80 to 82 atoms): 185 to 193 s each on 16 vCPUs (AMD EPYC).", "optB88-vdW single point on a slab in our DFT code, with a search for lower electronic states, 2 runs (80 to 82 atoms): 49 to 93 s each on 16 vCPUs (AMD EPYC, Intel Xeon).", "RPBE single point on a slab in our DFT code, with a search for lower electronic states, 2 runs (80 to 82 atoms): 42 to 56 s each on 16 vCPUs (AMD EPYC).", "searches for saddles and their ends with a learned potential, and not DFT (82 atoms): 14 s on one shared H100.", "rev-vdW-DF2 force constants of an adsorbate by finite differences in our DFT code (82 atoms): 296 s on 16 vCPUs (AMD EPYC)."]}